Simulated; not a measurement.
{"formula": "Cu2O(SO4)", "space_group": "C2/m", "property": "Bader charges", "method": {"name": "r²SCAN, with Bader's analysis of the density", "program": "our DFT code", "known_error": "In our tests on over 100 crystals, our DFT code's and VASP's mean charges of an element differed by 0.01 e in the median, and by about 0.3 e at most, in perchlorates, where our DFT code's match a calculation with all the electrons."}, "notes": ["Sites are numbered by element in the order of the structure's list, and are given only where an element's atoms differ by 0.05 e or more.", "A Bader charge is not an oxidation state: in a salt it's usually smaller, and in an alloy it also counts how the atoms share the space.", "Our own script averages the atoms' charges, and gives any maximum of the density on a bond between two like atoms of a non-metal or metalloid to those atoms.", "The remaining notes are on the crystal's structure and ground state.", "r²SCAN can choose the wrong magnetic order, or give one to a crystal that really has none."], "caution": "The crystal's structure or ground state is in some doubt; see the notes after the results.", "values": {"mean_charges_e": {"Cu": 1.27, "S": 4.07, "O": -1.32}, "charges_of_unlike_sites_e": {"O1": -1.08, "O2": -1.38, "O3": -1.41, "O4": -1.36}, "mean_basin_volumes_Å3": {"Cu": 10.3, "S": 3.5, "O": 14.0}}, "structure": {"cell": {"a": 9.352, "b": 6.304, "c": 7.67, "beta": 122.57}, "sites": [["Cu", "4e", 0.25, 0.25, 0], ["Cu", "4i", 0.0723, 0, 0.2183], ["S", "4i", 0.4013, 0, 0.6842], ["O", "4i", 0.1505, 0, 0.0214], ["O", "4i", 0.2976, 0, 0.457], ["O", "4i", 0.3009, 0, 0.7778], ["O", "8j", 0.0137, 0.3076, 0.7495]], "relaxed_in": "r²SCAN", "starting_structure": "a measured one from the Crystallography Open Database"}, "ground_state": {"method": "r²SCAN", "program": "our DFT code", "energy_above_hull_meV_per_atom": 17, "magnetic_order": "antiferromagnetic"}, "notes_on_the_results": {"notes": ["The remaining notes are on the crystal's structure and ground state.", "In its magnetic order, a distortion shifts atoms by up to 0.02 Å, which is averaged out in the structure that is given.", "Without a U, the gap in r²SCAN of a compound with moments on an open d shell can be several times too narrow."]}, "run_times": {"this_property": ["Our DFT code, r²SCAN single point with Bader charges (32 atoms, 96 k-points, spin-polarised): 73 s on 16 vCPUs (AMD EPYC)."]}}